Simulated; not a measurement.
{"property": "adsorption energy", "adsorbate": "NO", "adsorbate_name": "nitric oxide", "adsorbate_formula": "NO", "surface": "bare monoclinic HfO₂(001)", "series": ["Adsorption of light diatomic gases on bare monoclinic HfO₂(001), changing the molecule", "Adsorption of NO on monoclinic HfO₂(001), changing how the surface is ended"], "definition": "The energy of the slab with one adsorbate, less those of the relaxed clean slab and the free adsorbate, so that a negative one means binding. It has no zero-point, thermal or spin–orbit term.", "method": "Plane-wave PAW DFT, with a dipole correction and Gaussian smearing of 0.01 eV, extrapolated to none. r²SCAN+rVV10 relaxed the slabs at a cutoff of 570 eV with the Γ point. rev-vdW-DF2, RPBE-D3, HSE06-D3 and ωB97M-V are self-consistent single points on those structures, at 510 eV (570 for ωB97M-V). D3 is the dftd3 library's, with zero damping for RPBE and Becke–Johnson damping for HSE06. The free adsorbate is in a box, at Γ. The DFT code's cutoffs are the middle of a smooth edge, and its single points have its search for lower electronic states. Its runs with the adsorbate are spin-polarised, with the total moment held.", "slab": "The slab was cut from the bulk crystal, with 4 trilayers, of which the lowest is held. Its back is bare and relaxed. Its cell has 64 O and 32 Hf, and one adsorbate on one side, which is 0.95 per nm².", "search": "The learned potential PET-MAD with D3 proposed poses from 80 starts and 24 further moves. DFT took a few steps in 10 trials, and went on to relax 2. The search was for the whole molecule, and didn't look for its reactions, whose products may lie much lower. Starts were put in contact, so a barrier may lie between the gas and a structure here.", "known_errors": "Against 25 measured energies of small molecules on bare MgO, TiO₂ and ZnO, r²SCAN+rVV10 passed our check. It missed them by 0.12 eV on average (20% of their mean), always binding too strongly, and changes between like cases by 0.08 eV (23%). The other methods' errors in the energies were 9% in rev-vdW-DF2, 17% in RPBE-D3, 24% in HSE06-D3 and 19% in ωB97M-V. None of those adsorbates was a radical or a reactive fragment, so this case counts as unchecked. In 76 adsorptions of molecules on silicon and, less often, its oxide and nitride, mostly weak ones, the mean differences from our values corrected to CCSD(T) were 8% (0.05 eV) for r²SCAN+rVV10, 10% for rev-vdW-DF2, 12% for ωB97M-V, 15% for RPBE-D3 and 17% for HSE06-D3. In 70 random cases, two searches that were at least as thorough as this one differed by over 0.05 eV in five (by up to 1.2 eV, or about 50%), and in a sixth only one of them found a minimum with the molecule whole. So a lower structure is missed in a few per cent or more. In 25 cases, 1.3 to 2 times the area moved the energy by 0.02 eV on average (1%), and 0.19 at most. In 27 cases on nine crystalline faces, a slab half as thick again moved it by 0.01 eV on average (1%) and 0.08 at most, but on rutile TiO₂(110) the thickness moved it by up to 0.3 eV (12%).", "notes": ["The energies here count from a higher, metastable form."], "adsorption_energy_eV": {"r²SCAN+rVV10": -1.21, "rev-vdW-DF2": -0.95, "RPBE-D3": -0.47, "HSE06-D3": -1.09, "ωB97M-V": -0.85}, "agreement": "The 5 functionals agree on the sign. They span 0.74 eV, or 61% of r²SCAN+rVV10's value.", "in_r²SCAN+rVV10": {"geometry": {"about": "A bond here is a distance within 0.4 Å of the sum of two covalent radii, or 0.3 Å with H.", "binding": "Its O is bonded to 2 Hf of the surface; its N is bonded to 1 Hf and 1 O of the surface. Within the slab 1 Hf–O bond opened.", "bonds_to_the_surface": {"adsorbate O to surface Hf (which had bonds to 6 O)": {"ang": [2.15], "bond_index_ICOBI": [0.47]}, "adsorbate N to surface Hf (which had bonds to 6 O)": {"ang": [2.25], "bond_index_ICOBI": [0.39]}, "adsorbate O to surface Hf (which had bonds to 5 O)": {"ang": [2.24], "bond_index_ICOBI": [0.37]}, "adsorbate N to surface O (which had bonds to 2 Hf)": {"ang": [1.3], "bond_index_ICOBI": [1.29]}}, "height_of_its_lowest_O_over_the_outermost_O_ang": 0.16, "its_most_changed_bonds_free_and_adsorbed_ang": {"N–O": [[1.146, 1.397]]}, "largest_move_in_the_slab_but_for_H_ang": {"O": 0.98}, "shortest_distance_to_its_periodic_images_ang": 8.87}, "parts_of_the_energy_eV": {"straining_the_slab": 3.37, "straining_the_adsorbate": 1.88, "joining_the_two_in_those_shapes": -6.46}, "rVV10's_term_within_the_whole_eV": -0.2, "bader_charges_e": {"net_on_the_adsorbate's_atoms": -0.64, "at_its_closest_bonds_before_and_after": {"surface Hf (which had bonds to 6 O)": [2.67, 2.68], "adsorbate O": [-0.45, -0.85], "surface Hf (which had bonds to 5 O)": [2.65, 2.72], "adsorbate N": [0.45, 0.2]}}, "dipole_of_the_free_adsorbate_debye": 0.18, "shift_of_the_vacuum_level_on_adsorption_eV": 0.28, "moments_muB": {"free_adsorbate": 1.0, "clean_slab": 0.0, "slab_with_the_adsorbate": 1.0, "of_which_on_the_adsorbate_by_hirshfeld": 0.69}, "vibrations": {"about": "Harmonic and unscaled. The slab is fixed but for atoms bonded to the adsorbate (unless 6.5 or more times as heavy as their partner), so some modes are partly the slab's. The zero-point change is with all of it fixed. The adsorbed list has only modes with over 12% of their kinetic energy on the adsorbate. Modes against the surface are rough, and those under 100 cm⁻¹ aren't listed.", "free_per_cm": [1957], "adsorbed_per_cm": [1238, 856, 652, 391, 345, 274, 217, 180, 121], "change_of_zero_point_energy_on_adsorption_eV": 0.07}, "other_relaxed_structures": [{"binding": "Its O is bonded to 2 Hf of the surface; its N is bonded to 1 O of the surface.", "closest_bonds": ["adsorbate O to surface Hf (which had bonds to 6 O), 2.16 Å", "adsorbate O to surface Hf (which had bonds to 5 O), 2.21 Å"], "energy_from_the_same_zero_eV": -1.1}], "structure": {"about": "In Å, from the slab's nearest atom, with z along the outward normal.", "cell_ang": [[10.179, 0.0, 0.0], [0.0, 10.368, 0.0], [0.0, 0.0, 27.0]], "adsorbate": ["N 0.85 -0.97 -0.10", "O 2.18 -0.56 -0.30"], "nearest_atoms_of_the_slab": ["O 0.00 0.00 0.00", "Hf 1.93 -2.24 -1.62", "Hf 3.77 0.68 -1.27", "O 3.29 -0.93 -2.62", "O 2.72 2.20 -0.45", "O 0.17 -3.20 -2.05", "O 2.87 -3.57 -0.47", "Hf -1.35 0.90 -1.28", "O 0.81 -1.07 -3.24", "O 5.40 -0.53 -0.74", "O 2.77 1.62 -3.00", "O -1.97 -0.75 -2.33", "O 0.03 2.04 -2.05"]}}, "orbital_levels_from_the_vacuum_eV": {"about": "A thin slab's edges differ from a thick crystal's, and may be those of either face. An empty level within 1.2 eV of the vacuum is left out.", "r²SCAN+rVV10": {"clean_slab_over_the_whole_zone": {"highest_filled": -7.39, "lowest_empty": -3.16}, "free_adsorbate": {"highest_filled": -4.91, "lowest_empty": -3.91}, "with_the_adsorbate_on_the_mesh": {"highest_filled": -6.42, "lowest_empty": -4.37, "shares_of_those_on_the_adsorbate": [0.63, 0.62]}}, "HSE06": {"clean_slab_over_the_whole_zone": {"highest_filled": -8.09, "lowest_empty": -2.76}, "free_adsorbate": {"highest_filled": -5.95, "lowest_empty": -3.13}, "with_the_adsorbate_on_the_mesh": {"highest_filled": -7.22, "lowest_empty": -3.88, "shares_of_those_on_the_adsorbate": [0.63, 0.61]}}}, "runs_below": "They are those on the slab with its adsorbate, and any that ran out of memory. The references' had like inputs, and are left out with their warnings. The first steps were stopped after six on purpose, which the DFT code can call a failure.", "run_times": ["search for poses with the learned potential PET-MAD-S 1.6.0 and D3 (98 atoms): 593 s on 16 vCPUs (Intel Xeon).", "r²SCAN+rVV10 first steps from several poses in the DFT code, 3 runs (98 atoms): 217 to 1,184 s each on 8 vCPUs (AMD EPYC, Intel Xeon).", "r²SCAN+rVV10 relaxation, 2 runs (98 atoms): 142 to 156 s each on 8 vCPUs (AMD EPYC).", "r²SCAN+rVV10 forces at displaced structures, for vibrations, in the DFT code (98 atoms): 972 s on 8 vCPUs (AMD EPYC).", "r²SCAN+rVV10 single point, 2 runs (98 atoms): 218 to 311 s each on 8 vCPUs (AMD EPYC, Intel Xeon).", "rev-vdW-DF2 and RPBE single points (98 atoms): 144 s on 8 vCPUs (AMD EPYC).", "HSE06 single point (98 atoms): 768 s on 8 vCPUs (AMD EPYC).", "run in the DFT code that needed more memory: 1,023 s on 8 vCPUs (AMD EPYC).", "ωB97M-V single point (98 atoms): 1,538 s on 16 vCPUs (AMD EPYC)."]}